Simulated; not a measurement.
{"formula": "Ba7La", "space_group": "Fm-3m", "property": "orbital make-up of the electronic states", "method": {"name": "r²SCAN, with Löwdin's projections of the states", "program": "our DFT code", "known_error": "In our tests on 61 crystals, our DFT code and VASP agreed within 0.05 eV on a centre and 1 point on a share nine times in ten, but another choice of orbitals often changes a share by 10 to 60% of itself, and typically moves a centre by 0.1 eV, or by 0.3 for an early metal's d and 0.7 for a metal's p."}, "notes": ["Our DFT code projects the states on free atoms' orbitals, made orthogonal by Löwdin's method, and our own script averages over energy, so counts and shares are approximate.", "A shell's centre is the mean energy of the middle 80% of its filled states, over all its element's atoms, and its marks are the means around their 10% and 90% points. Its count includes its share of the bonds, so a formally empty shell has one too.", "Energies are from the Fermi level, and states are counted down to −12 eV, or −17 for Ba 5p and La 5d. A shell may have gaps between its marks, so its centre is a mean and needn't be a level. Weight in a distant band can pull a mark far out, and the centre too.", "Densities of states are of both spins, and are converged to about 5%, except beside narrow peaks and in dips. Those at the Fermi level are averaged over about 0.1 eV, so beside a steep edge they take in its tail.", "The rest of the states lies in shells that aren't named, such as most elements' outer s, or in no orbital, as between the atoms. Most metals' empty p shells aren't projected on, so their neighbours' counts and shares take in part of that weight.", "The empty d shell of Ba is projected on for the shares, and not for the counts.", "The d shells of Ba and La are wide enough to take in part of the neighbours' states, so their weight in the filled states and at the Fermi level can be too high.", "The f shell of La is empty in the free atom, so its count is mixed in from other states, and its weight in the filled states and at the Fermi level depends much on the projection.", "These states are calculated without spin–orbit coupling, which would split Ba 5p.", "The remaining notes are on the crystal's structure and ground state.", "r²SCAN can give a metal moments that are too large, or that the real one lacks, and can choose the wrong order."], "caution": "The crystal's structure or ground state is in some doubt; see the notes after the results.", "values": {"filled_shells": {"Ba 5p": {"electrons_per_atom": 6.0, "centre_eV": -14.53, "lower_mark_eV": -14.7, "upper_mark_eV": -14.4}, "La 5d": {"electrons_per_atom": 2.5, "centre_eV": -0.53, "lower_mark_eV": -1.1, "upper_mark_eV": -0.1}, "La 4f": {"electrons_per_atom": 0.1, "centre_eV": -0.38, "lower_mark_eV": -0.9, "upper_mark_eV": -0.1}}, "states_at_the_fermi_level_per_eV_per_atom": 0.97, "mean_states_per_eV_per_atom_in_ranges_from_the_fermi_level": {"−1.5 to 0 eV": 1.23, "−0.3 to 0 eV": 1.43, "0 to 0.3 eV": 0.85, "0 to 1.5 eV": 2.84}, "shares_at_the_fermi_level_percent": {"Ba 5d": 63, "La 5d": 23, "La 4f": 1, "the rest": 13}, "states_at_the_fermi_level_per_eV_per_atom_of_its_element": {"Ba 5d": 0.7, "La 5d": 1.83, "La 4f": 0.044}}, "structure": {"cell": {"a": 12.54}, "sites": [["Ba", "4a", 0, 0, 0], ["Ba", "24d", 0, 0.25, 0.25], ["La", "4b", 0.5, 0.5, 0.5]], "relaxed_in": "r²SCAN", "starting_structure": "a calculated one from the Alexandria database"}, "ground_state": {"method": "r²SCAN", "program": "our DFT code", "energy_above_hull_meV_per_atom": 79, "magnetic_order": "ferromagnetic", "kind_of_order_is_decided_in_this_method": false}, "notes_on_the_results": {"notes": ["Within 1.5 eV of the Fermi level the density of states, per eV and atom and averaged over about 0.1 eV, is highest (7.04) at +1.20 eV. It stays above half of that from +0.98 to +1.33 eV. Within 1.5 eV of the Fermi level it is lowest (0.41) at the lower end of that range.", "The remaining notes are on the crystal's structure and ground state.", "The magnetic order is undecided, since the lowest states are too close to rank with confidence."]}, "run_times": {"this_property": ["Our DFT code, r²SCAN single point with density of states, 4 runs (8 atoms, 9×9×9 k-mesh for the density of states, spin-polarised): from 39 s (5×5×5 k-mesh) to 72 s (8×8×8 k-mesh) on 16 vCPUs (AMD EPYC), summing to 3.6 min.", "Of these, the runs added for the analysis of the shells (methods run: r²SCAN) used 30 vCPU-minutes.", "Of these, the runs added for the analysis of the Fermi level (methods run: r²SCAN) used 28 vCPU-minutes.", "A calculation may also rest on runs that weren't added for it."]}}